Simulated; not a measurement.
{"formula": "ScRuRhSi2", "space_group": "I-4m2", "property": "optical response and colour of a metal", "method": {"name": "r²SCAN", "program": "dft", "known_error": "In our tests on 21 metals, its reflectance near 633 nm missed the measured one by 4 percentage points in the median, but by 19 to 28 in copper, TiN and AuAl₂, and in an earlier test by 38 in VN."}, "notes": ["The spectrum is that of independent particles, without local fields or spin–orbit coupling. The free electrons' damping isn't calculated, but taken as 0.1 eV. The transitions between bands are smeared by 0.1 eV, and their lifetimes, which would smooth peaks and dips, are left out.", "A reflectance is a flat surface's at normal incidence, and the colour is that of its mirror reflection in daylight. They and ε are means over polarisations. The film is free-standing and has that mean ε, and the sunlight is AM1.5G. The sphere is far smaller than the wavelength, and a value for a range is a mean over photon energy. The dip is the lowest clear local minimum from 390 to 750 nm, and its place is only rough.", "The lowest plasmon is taken as the first energy at which ε₁ rises through zero with an ε₂ under 2, or under 5 if that zero is sharp. The strongest peak of energy loss can lie far higher. Over 8 eV ε₁ often grazes zero, so the plasmon can be many eV wide, and another zero could have counted. Its energy hasn't been tested against measurement."], "values": {"unscreened_plasma_energy_of_free_electrons_eV": 4.97, "least_unscreened_plasma_energy_over_polarisations_eV": 4.39, "polarisation_of_plasmon_and_onset": "along c", "lowest_plasmon_eV": 18.31, "interband_onset_eV": null, "reflectance_percent": {"450 nm": 42, "550 nm": 50, "633 nm": 53, "650 nm": 51}, "permittivity_at_633_nm": {"ε1": 4.1, "ε2": 22}, "dip_in_reflectance": {"wavelength_nm": 670, "reflectance_percent": 50}, "interband_ε2": {"0.5 eV": 18, "0.75 eV": 34, "1 eV": 20, "1.25 eV": 9.7, "1.5 eV": 16, "2 eV": 22, "3 eV": 12, "5 eV": 8.8}, "colour_CIELAB": {"L*": 76, "a*": 3, "b*": 9, "C*": 10}, "sunlight_absorbed_by_an_opaque_piece_percent": 46, "daylight_through_a_10_nm_film_percent": 28, "width_of_hyperbolic_range_eV": 0.0, "absorption_of_a_small_sphere_in_water_um2_per_um3": {"400 to 700 nm": 17, "700 to 1350 nm": 6.5}, "mean_interband_ε2_from_800_to_2500_nm": 20}, "structure": {"cell": {"a": 4.041, "c": 9.508}, "sites": [["Sc", "2a", 0, 0, 0], ["Ru", "2c", 0, 0.5, 0.25], ["Rh", "2d", 0, 0.5, 0.75], ["Si", "4e", 0, 0, 0.3753]], "relaxed_in": "r²SCAN", "starting_structure": "a calculated one from the Alexandria database"}, "ground_state": {"method": "r²SCAN", "program": "dft", "energy_above_hull_meV_per_atom": 0, "magnetic_order": "none"}, "notes_on_the_results": {"notes": ["The free electrons' plasma energy is 4.97 eV (4.4 across c and 6.0 along c). The plasmon is given for light polarised along c, where the crystal conducts best. That polarisation's ε₁ first rises through zero at 2.37 eV, but with an ε₂ of 7.1 that is too damped to count as a plasmon. The lowest zero that is sharp, or has little loss, is the plasmon at 18.31 eV.", "Up to 8 eV, the mean ε₂ of the transitions between bands has local peaks of 35 at 0.8 eV and 22 at 2.0 eV. For light polarised along c, the ε₂ of the transitions between bands is already over 1 at 0.3 eV, the lowest energy that is looked at, so no onset is given. A clear window, in which it stays under 1 just above the plasmon, is looked for only where the plasmon lies under 5 eV.", "At 633 nm, by axis, ε is 7.2 + 27i across c and −2.2 + 12i along c. Depending on the polarisation, it reflects 55% across c and 49% along c, a contrast of 6 points.", "The absorption of a small sphere of it in water has no strong, clear peak between 0.5 and 5 eV, but rises to 47 μm² per μm³ by 5 eV. The sphere's plasmon needs ε₁ near −3.5 and a small ε₂.", "From 1.11 eV to 2.06 eV, ε₁ is negative for one polarisation and positive for another, and that is the widest of several such stretches. But to count as hyperbolic it has to be larger in size than ε₂ in both, and no such range is 0.05 eV wide. Within that stretch it comes nearest at 1.40 eV, where ε is 13 + 15i across c and −13 + 9.8i along c."]}, "run_times": {"this_property": ["r²SCAN single point with independent-particle optics (5 atoms, 864 k-points, 67 bands, k·p interpolation between the k-points): 64 s on 4 vCPUs (AMD EPYC)."]}}